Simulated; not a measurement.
{"property": "migration barrier of a dopant or an impurity", "host": "Ti", "host_structure": "hcp", "guest": "Zr", "defect": "Zr on a site of Ti, paired with a vacancy of Ti", "definition": "The highest point of the lowest path that was found on which the guest can travel without end in at least one direction, counted from the defect's lowest form (a form is a relaxed local minimum). As for diffusion in equilibrium, the path needn't pass through that form, though a guest that starts there has to get out of it first. Only paths on which the vacancy stays within 4.2 Å of the guest's site count, so the path has any way that the vacancy needs round the guest as well as their exchange. It leaves out the energy to form the vacancy.", "method": "Plane-wave PAW DFT in our DFT code, on the host's r²SCAN lattice, with the supercell fixed and all atoms free. Forms were relaxed from many starts and joined by climbing-image elastic bands, in r²SCAN at 420 eV, in 96 sites with 2×2×2 k-points. In all it took 8 relaxations and 17 bands in r²SCAN. r²SCAN's barrier is from single points on the deciding structures, at 520 eV with 4×4×3 k-points. It has no spin polarisation. There is no zero-point, thermal, spin–orbit or added dispersion term.", "known_errors": "r²SCAN missed 10 measured activation energies of solutes in Cu and Al by 0.23 eV on average (at worst 0.56 too low). No other host was checked. The search can miss a lower form or path. A second one, with other random starts and twice the effort, moved 3 of 97 barriers by over 0.1 eV. VASP, on the same structures, came within 0.02 eV of 18 r²SCAN barriers of closed-shell defects in hosts with a gap, on average, and 0.11 at worst.", "migration_barrier_eV": {"r2SCAN": 0.75}, "r2SCAN_barrier_is_for_travel": "in all three dimensions, to within about 0.05 eV", "highest_hop_in_which_the_guest_moves": {"top_over_the_lowest_form_eV": {"r2SCAN": 0.29}, "top_over_its_own_lower_end_in_r2SCAN_as_relaxed_eV": 0.19}, "diffusion_by_thermal_vacancies": {"about": "The activation energy is the formation energy, less the binding (positive if they attract), plus the migration barrier, all in r²SCAN.", "r2SCAN_vacancy_formation_eV": 2.34, "r2SCAN_binding_of_the_lowest_pair_eV": 0.18, "r2SCAN_activation_energy_eV": 2.91}, "directions": {"about": "These are r²SCAN's as relaxed, and those by extent count from form A. Directions and planes are in the conventional cell, and stand for their equivalents, which together may span more dimensions than one path does. All but the lowest had a lighter search, and so are upper bounds.", "r2SCAN_barriers_by_extent_of_travel_eV": {"within the (0 0 1) plane": 0.73, "in all three dimensions": 0.77}}, "path": {"about": "Structures and energies here are r²SCAN's as relaxed, before the final single points, and energies count from form A. A letter stands for all of a form's copies by symmetry, and a hop may be taken either way. Up to five of the lowest forms are listed, with those on the path. Other atoms than those named may lie well off their sites.", "forms": {"A": {"r2SCAN_energy_eV": 0.0, "is": "Zr on a site of Ti, with a site of Ti empty 2.9 Å from its own. Nearest to the guest are 11 Ti at 2.86 to 3.08 Å."}, "B": {"r2SCAN_energy_eV": 0.05, "is": "Zr on a site of Ti, with a site of Ti empty 2.9 Å from its own. Nearest to the guest are 11 Ti at 2.91 to 3.08 Å."}, "C": {"r2SCAN_energy_eV": 0.22, "is": "Zr on a site of Ti, with a site of Ti empty 4.1 Å from its own. Nearest to the guest are 12 Ti at 2.90 to 2.99 Å."}}, "hops": [{"hop": 1, "between": ["B", "C"], "largest_moves": "Ti by 2.8 Å", "r2SCAN_energies_along_it_eV": [0.05, 0.19, 0.53, 0.73, 0.7, 0.47, 0.33, 0.22], "is_the_highest": true}, {"hop": 2, "between": ["B", "B"], "largest_moves": "Ti by 3.0 Å", "r2SCAN_energies_along_it_eV": [0.05, 0.19, 0.43, 0.64, 0.66, 0.67, 0.56, 0.19, 0.05]}, {"hop": 3, "between": ["B", "B"], "largest_moves": "Zr by 2.7 Å", "r2SCAN_energies_along_it_eV": [0.05, 0.15, 0.24, 0.22, 0.21, 0.24, 0.16, 0.05]}], "a_sequence_of_hops_that_repeats": [1, 1, 2, 3], "at_the_highest_saddle": "Nearest to the guest are 12 Ti at 2.84 to 3.26 Å.", "r2SCAN_top_of_the_lowest_path_found_that_passes_through_A_as_relaxed_eV": 0.77}, "r2SCAN_as_relaxed_by_sites_in_the_supercell_eV": {"96": 0.73}, "structures": {"about": "The cells are the host's r²SCAN ones. The atoms are those within 4.5 Å of the guest, in Å from it, as r²SCAN relaxed them. The saddle needn't lie beside the lowest form.", "space_group": "P6_3/mmc (194)", "conventional_cell_ang": [[2.935, 0.0, 0.0], [-1.468, 2.542, 0.0], [0.0, 0.0, 4.639]], "supercell_ang": [[11.742, 0.0, 0.0], [-5.871, 10.168, 0.0], [0.0, 0.0, 13.918]], "lowest_form": ["Zr 0.00 0.00 0.00", "Ti -1.67 -0.87 2.15", "Ti -0.08 1.88 2.15", "Ti 1.43 -2.55 -0.24", "Ti 2.93 0.04 -0.24", "Ti 1.41 -0.81 -2.49", "Ti -1.58 -2.52 -0.24", "Ti 1.39 2.63 -0.24", "Ti -3.04 0.05 -0.22", "Ti -1.56 2.61 -0.22", "Ti -1.55 -0.79 -2.55", "Ti -0.09 1.73 -2.55", "Ti -0.16 -3.28 2.09", "Ti 2.77 1.78 2.09", "Ti -3.00 1.73 2.10", "Ti 2.85 1.73 -2.55", "Ti -0.08 -3.34 -2.55", "Ti -0.10 0.06 4.33", "Ti -3.04 1.75 -2.55"], "highest_saddle": ["Zr 0.00 0.00 0.00", "Ti -1.33 -0.79 2.37", "Ti 0.09 1.73 -2.32", "Ti -1.44 -0.92 -2.37", "Ti -2.94 -0.17 -0.05", "Ti -1.39 -2.60 0.03", "Ti 1.58 -0.91 -2.32", "Ti 1.52 2.57 0.06", "Ti 0.23 1.67 2.46", "Ti 1.60 -0.90 2.37", "Ti 3.03 -0.05 0.03", "Ti 1.58 -2.62 0.01", "Ti -2.13 2.19 1.15", "Ti -2.81 1.64 -2.17", "Ti 2.98 1.65 -2.29", "Ti 0.07 -3.41 -2.31", "Ti 0.13 -3.40 2.36", "Ti 3.07 1.68 2.35"]}, "warnings_in_any_run_including_those_set_aside": {"cutoff_below_recommended": "The cutoff of 420 eV is below the recommended 500 eV."}, "run_times": ["a stretch of the search, which is many r²SCAN relaxations and elastic bands, in our DFT code, 3 runs (95 atoms): 4,742 to 6,700 s each on 16 vCPUs (AMD EPYC).", "r²SCAN single point, at the higher cutoff and on the finer mesh, in our DFT code, 8 runs (95 atoms): 284 to 434 s each on 16 vCPUs (AMD EPYC).", "r²SCAN relaxation and single point of a cell without the pair, in our DFT code, 3 runs (95 to 96 atoms): 350 to 478 s each on 16 vCPUs (AMD EPYC)."]}